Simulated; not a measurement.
{"formula": "PbCdAs2O7", "space_group": "P-1", "property": "electric field gradients and quadrupole couplings", "method": {"name": "r²SCAN", "program": "dft", "known_error": "In our tests on 74 crystals, 83 quadrupole couplings of various elements lay typically 10% from the measured ones, and within 25% four times in five, though small ones can be far off."}, "notes": ["The gradients are for atoms at rest. Vzz is the tensor's principal value of largest size. A coupling is the size of eQVzz/h, for the isotope's tabulated quadrupole moment Q (Stone, IAEA, INDC(NDS)-0833, 2021). A site's number counts its element's sites in the structure's order.", "Spin–orbit coupling is left out, which can move the gradients at and beside Pb. In our tests it moved some heavy elements' by next to nothing, and Bi's in Bi₂Se₃ by over half.", "We haven't compared a gradient at Pb with measurement, so the known error doesn't cover it.", "The remaining notes are on the crystal's structure and ground state.", "The gap in r²SCAN is typically 20 to 30% too narrow, by our tests."], "structure": {"cell": {"a": 5.858, "b": 7.149, "c": 7.555, "alpha": 101.13, "beta": 91.68, "gamma": 98.13}, "sites": [["Pb", "2i", 0.2263, 0.2774, 0.4345], ["Cd", "2i", 0.1776, 0.1658, 0.8974], ["As", "2i", 0.2908, 0.67, 0.8893], ["As", "2i", 0.3311, 0.7805, 0.3186], ["O", "2i", 0.0935, 0.8213, 0.8865], ["O", "2i", 0.1148, 0.9107, 0.3237], ["O", "2i", 0.2054, 0.4486, 0.7695], ["O", "2i", 0.2953, 0.6168, 0.1089], ["O", "2i", 0.3285, 0.6405, 0.4723], ["O", "2i", 0.4037, 0.0916, 0.6677], ["O", "2i", 0.4397, 0.2266, 0.1363]], "relaxed_in": "r²SCAN", "starting_structure": "a guess, made by putting other elements into another crystal's structure, and relaxing or resizing it with learned potentials"}, "values": {"sites": {"Pb": {"Vzz_1e21_V_per_m2": -9.52, "asymmetry": 0.66}, "Cd": {"Vzz_1e21_V_per_m2": 7.68, "asymmetry": 0.42}, "As1": {"Vzz_1e21_V_per_m2": 14.6, "asymmetry": 0.28, "Vzz_axis": "towards a neighbouring O", "isotope": "75As", "quadrupole_coupling_size_MHz": 110, "highest_NQR_line_MHz": 55.6}, "As2": {"Vzz_1e21_V_per_m2": 13.7, "asymmetry": 0.19, "Vzz_axis": "towards a neighbouring O", "isotope": "75As", "quadrupole_coupling_size_MHz": 103, "highest_NQR_line_MHz": 51.8}, "O1": {"Vzz_1e21_V_per_m2": 12.8, "asymmetry": 0.18, "isotope": "17O", "quadrupole_coupling_size_MHz": 7.93, "highest_NQR_line_MHz": 2.37}, "O2": {"Vzz_1e21_V_per_m2": 12.9, "asymmetry": 0.19, "isotope": "17O", "quadrupole_coupling_size_MHz": 8.01, "highest_NQR_line_MHz": 2.39}, "O3": {"Vzz_1e21_V_per_m2": 14.0, "asymmetry": 0.3, "isotope": "17O", "quadrupole_coupling_size_MHz": 8.67, "highest_NQR_line_MHz": 2.56}, "O4": {"Vzz_1e21_V_per_m2": 13.7, "asymmetry": 0.68, "isotope": "17O", "quadrupole_coupling_size_MHz": 8.47, "highest_NQR_line_MHz": 2.36}, "O5": {"Vzz_1e21_V_per_m2": 12.4, "asymmetry": 0.16, "isotope": "17O", "quadrupole_coupling_size_MHz": 7.66, "highest_NQR_line_MHz": 2.29}, "O6": {"Vzz_1e21_V_per_m2": 12.3, "asymmetry": 0.28, "isotope": "17O", "quadrupole_coupling_size_MHz": 7.61, "highest_NQR_line_MHz": 2.25}, "O7": {"Vzz_1e21_V_per_m2": 13.5, "asymmetry": 0.49, "isotope": "17O", "quadrupole_coupling_size_MHz": 8.36, "highest_NQR_line_MHz": 2.41}}}, "ground_state": {"method": "r²SCAN", "program": "dft", "energy_above_hull_meV_per_atom": 0, "magnetic_order": "none"}, "notes_on_the_results": {"notes": ["By Löwdin's projections, As1's p orbital along the axis of Vzz holds 0.65 electrons, and the two across it 0.67 each on average; As2's p orbital along the axis of Vzz holds 0.66 electrons, and the two across it 0.67 each on average. These counts move charge from anions to cations, so they compare only between sites with like neighbours, and to about 0.03 electron. In our tests an imbalance of under 0.2 electron followed the gradient poorly."]}, "run_times": {"this_property": ["r²SCAN single point with electric field gradients (22 atoms, 144 k-points): 26 s on 16 vCPUs (Intel Xeon).", "r²SCAN single point (22 atoms, 144 k-points): 17 s on 16 vCPUs (AMD EPYC).", "Together these used 11 vCPU-minutes."]}}